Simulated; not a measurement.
{"formula": "C12H22BN", "space_group": "P2_1", "property": "spin–orbit splittings at the band edges", "method": {"name": "r²SCAN with spin–orbit coupling", "program": "dft", "known_error": "In our tests on 11 semiconductors with no atom heavier than tellurium, r²SCAN's split-off energies were typically 5% under the measured ones (in Carrier and Wei, arXiv:cond-mat/0403409), while its gaps are usually too narrow, and its spin splittings have had only one test against measurement (Sakano et al., arXiv:1205.3005)."}, "notes": ["The bands, and so the gap, were made self-consistent with spin–orbit coupling, with no atom moved.", "Coordinates of k are in the reciprocal axes of the conventional cell.", "The remaining notes are on the crystal's structure and ground state.", "In a crystal of molecules, the gap in r²SCAN+rVV10 was typically 35 to 45% narrower than by G₀W₀ in our tests."], "structure": {"cell": {"a": 6.156, "b": 12.481, "c": 7.324, "beta": 111.33}, "sites": [["C", "2a", 0.0009, 0, 0.2167], ["C", "2a", 0.05, 0.6055, 0.6954], ["C", "2a", 0.0818, 0.3958, 0.7142], ["C", "2a", 0.1401, 0.8407, 0.4226], ["C", "2a", 0.1809, 0.1672, 0.3676], ["C", "2a", 0.2177, 0.336, 0.9031], ["C", "2a", 0.2344, 0.6188, 0.0435], ["C", "2a", 0.2601, 0.6556, 0.8546], ["C", "2a", 0.2693, 0.9916, 0.2811], ["C", "2a", 0.33, 0.426, 0.044], ["C", "2a", 0.3309, 0.8757, 0.3471], ["C", "2a", 0.359, 0.0771, 0.4415], ["H", "2a", 0.0871, 0.5866, 0.5637], ["H", "2a", 0.1075, 0.6673, 0.0782], ["H", "2a", 0.0942, 0.8954, 0.8885], ["H", "2a", 0.0996, 0.2915, 0.9557], ["H", "2a", 0.121, 0.7536, 0.4237], ["H", "2a", 0.1437, 0.4849, 0.316], ["H", "2a", 0.1467, 0.0538, 0.8688], ["H", "2a", 0.1793, 0.8689, 0.5727], ["H", "2a", 0.1994, 0.4153, 0.6375], ["H", "2a", 0.1934, 0.2288, 0.4767], ["H", "2a", 0.2018, 0.207, 0.2415], ["H", "2a", 0.2607, 0.7429, 0.845], ["H", "2a", 0.3229, 0.0127, 0.1594], ["H", "2a", 0.3242, 0.8267, 0.2212], ["H", "2a", 0.3449, 0.2799, 0.8858], ["H", "2a", 0.3959, 0.6182, 0.1711], ["H", "2a", 0.3523, 0.0458, 0.5793], ["H", "2a", 0.3934, 0.4039, 0.1984], ["H", "2a", 0.4234, 0.6263, 0.8459], ["H", "2a", 0.473, 0.4619, 0.0104], ["H", "2a", 0.506, 0.8679, 0.4581], ["H", "2a", 0.4611, 0.6008, 0.5313], ["B", "2a", 0.0033, 0.983, 0.8485], ["N", "2a", 0.1375, 0.5073, 1.007]], "relaxed_in": "r²SCAN+rVV10", "starting_structure": "a measured one from the Crystallography Open Database"}, "values": {"r²SCAN_gap_without_the_coupling_eV": 6.76, "r²SCAN_gap_with_the_coupling_eV": 6.75, "valence_top_at": "near k = (0.08, 0, −0.46)", "conduction_bottom_at": "near k = (0.29, 0, −0.37)", "valence_spin_splitting_meV": 0, "conduction_spin_splitting_meV": 0}, "ground_state": {"method": "r²SCAN+rVV10", "program": "dft", "energy_above_hull_meV_per_atom": 146, "magnetic_order": "none"}, "notes_on_the_results": {"notes": ["Without the coupling, neither edge is a threefold level that lies clear of the other bands, so no split-off energy is given.", "Spins at the valence edge: the band's two branches lie within 1 meV of each other. The edge lies 0.111 Å⁻¹ from the zone-boundary point k = (0, 0, 0.5), where time reversal makes them meet, and 1.8 meV higher than the band there. That is more than the splitting, so the edge has been moved by something else, and no linear coefficient describes it.", "Spins at the conduction edge: the band's two branches lie within 1 meV of each other. The edge is a valley away from the k-points at which time reversal makes them meet, so it has no linear coefficient.", "The remaining notes are on the crystal's structure and ground state.", "Its volume ends 6% smaller than in the measured structure from which it began. The calculation leaves out thermal and zero-point expansion."]}, "run_times": {"this_property": ["r²SCAN single point, 2 runs (72 atoms): 8 s (18 k-points) and 31 s (90 k-points) on 16 vCPUs.", "r²SCAN single point with band energies, 3 runs (72 atoms, 18 k-points): from 11 s (bands at 11 k-points) to 35 s (bands at 51 k-points) on 16 vCPUs, summing to 76 s.", "r²SCAN+SOC single point with band energies (72 atoms, 18 k-points, with a search for the band edges over many further k-points): 2.4 min on 16 vCPUs (Intel Xeon).", "Together these used 70 vCPU-minutes."]}}